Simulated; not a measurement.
{"formula": "CsAu2SbSe4", "space_group": "I222", "property": "refractive index and optical absorption", "method": {"name": "r²SCAN+rVV10 by independent particles, moved to HSE06's gap, without excitons, local fields, phonons or spin–orbit coupling", "program": "dft", "known_error": "In our tests on 54 crystals with direct gaps over 1.2 eV, it missed the refractive index measured below the gap by 3% on average, while Abbe numbers were about a quarter too high, and absorption near the edge was often only half the measured."}, "notes": ["Local fields, which are strong in a molecule or a molecular ion, would lower the index most along its bonds, and can halve the birefringence. If p, d or f levels of Au and Sb form a band edge, spin–orbit coupling mixes them, which can brighten a weak or forbidden transition, though not one that parity forbids, and can shrink the spread between polarisations.", "The onsets share the error of HSE06's gap. In our tests on 150 semiconductors to which it gave 1 to 4 eV, HSE06 missed the measured gap by 0.3 eV on average, and was up to about 1 eV too narrow in ionic ones.", "Coordinates of k are in the reciprocal axes of the conventional cell.", "The remaining notes are on the crystal's structure and ground state.", "Without spin–orbit coupling, a narrow gap in r²SCAN+rVV10 of a compound of Sb, Te, Hg or Tl can be too wide as well as too narrow."], "caution": "Some of these results are doubtful; see the notes after them.", "values": {"refractive_index_at_long_wavelengths": 2.56, "electronic_permittivity": 6.54, "refractive_index_at_589_nm": 3.11, "refractive_index_at_589_nm_by_polarisation": {"along a": 3.22, "along b": 3.19, "along c": 2.9}, "birefringence_at_long_wavelengths": 0.277, "birefringence_at_589_nm": 0.319, "abbe_number": null, "onset_of_direct_absorption_at_1_per_μm_eV": 2.11, "onset_above_band_gap_eV": 0.51, "onset_of_direct_absorption_at_10_per_μm_eV": 2.38, "direct_absorption_at_589_nm_per_μm": 0.9, "efficiency_of_an_ideal_solar_cell_0.5_μm_thick_by_direct_absorption_percent": 16.8}, "structure": {"cell": {"a": 6.604, "b": 8.554, "c": 9.182}, "sites": [["Cs", "2a", 0, 0, 0], ["Au", "4j", 0, 0.5, 0.1666], ["Sb", "2c", 0, 0, 0.5], ["Se", "8k", 0.2103, 0.1746, 0.3383]], "relaxed_in": "r²SCAN+rVV10", "starting_structure": "a calculated one from the Alexandria database"}, "ground_state": {"method": "r²SCAN+rVV10", "program": "dft", "energy_above_hull_meV_per_atom": 60, "magnetic_order": "none"}, "notes_on_the_results": {"notes": ["Every transition is moved up by 0.53 eV, which makes the least direct gap 1.60 eV, as in HSE06. That is also its band gap.", "The transition across r²SCAN+rVV10's least direct gap, at the zone-boundary point k = (0, 0, 1), is forbidden or nearly so: its Kane energy 2|p|²/m is under 0.01 eV. The first transition at that point whose mean Kane energy is 1 eV or more lies 1.23 eV higher.", "Direct absorption that is under 1 per μm, but can still matter in a thick piece, begins at the least direct gap of 1.60 eV.", "Some polarisation reaches 1 per μm at 2.09 eV, and at 2.18 eV all of them do, a spread of 0.09 eV. By axis, it is first reached at 2.18 eV along a, 2.09 eV along b and 2.12 eV along c.", "Up to 9 eV, the mean ε₂, smoothed by 0.1 eV, has peaks of 5.6 at 2.7 eV, 8.1 at 4.9 eV and 7.5 at 6.2 eV.", "Light of 589 nm lies above the direct gap, so the index there is the real part of a complex one, which we haven't tested and which can change fast with the wavelength. The mean index rises by 0.4799 from 656 to 486 nm, for an Abbe number of 4.4, which doesn't count, since the crystal absorbs at or near those wavelengths.", "Sunlight (AM1.5G) offers 25.4 mA/cm² above the band gap of 1.60 eV, of which a film 500 nm thick on a mirror, with no reflection at its front, absorbs 14.2. With only the radiative loss of a perfect absorber with that gap, a film's efficiency would be 16.8%."]}, "run_times": {"this_property": ["HSE06 single point with band energies (8 atoms, 4×4×4 k-mesh, bands at 1 k-point): 14 s on 16 vCPUs (AMD EPYC).", "r²SCAN+rVV10 single point with independent-particle optics (8 atoms, 72 k-points, 36-point k-mesh for the optics, 109 bands, k·p interpolation between the k-points): 20 s on 4 vCPUs (AMD EPYC).", "r²SCAN+rVV10 single point with independent-particle optics (8 atoms, 72 k-points, 1 k-point for the optics, 14 empty bands): 17 s on 4 vCPUs (AMD EPYC).", "Together these used 6.2 vCPU-minutes."]}}